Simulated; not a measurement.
{"formula": "MgGa2SiAs4", "space_group": "I-42m", "property": "lattice thermal conductivity", "of": {"temperature_K": 300}, "method": {"name": "the phonons' Boltzmann equation with three-phonon, four-phonon and isotope scattering, and wave-like tunnelling between branches, on forces from r²SCAN", "program": "The DFT code, phono3py 4.13 and FourPhonon 1.3, with our own scripts for the force constants", "known_error": "In our test of r²SCAN near 300 K on 44 crystals that are bonded in three dimensions, it lay typically 13% above single crystals' measured values and 50% above polycrystals', and one in ten was off by a factor of 2."}, "notes": ["The crystal is taken as perfectly ordered, and any mixing of its elements on one kind of site, as in a solid solution, would usually lower the conductivity, and greatly if their masses differ widely.", "The conductivity is a mean over directions, for the perfect lattice as it is at 0 K, whether or not that survives to this temperature.", "The force constants were fitted to the forces in 140 randomly displaced supercells, with Born charges found by perturbation theory with r²SCAN.", "The strongest bonds set the cubic forces' share, which says little of a loosely held atom.", "The carriers' medians are weighted by the heat that each mode carries, and that of the free path needn't be the product of the other two. These medians follow whichever modes still carry the heat, so more scattering can raise them.", "Branches are counted from the lowest at each wavevector.", "The phonons' mesh has 1,210 wavevectors, and a listed mode's share of the heat is that of all its equivalent wavevectors together. The modes nearest Γ also stand for the longer waves that the mesh misses, so their shares, and those of the lowest frequencies, depend on the mesh.", "The grains' walls are taken to scatter every phonon. The values by axis within one grain have the bulk crystal's tunnelling.", "Wavevectors q are in the reciprocal axes of the conventional cell.", "The remaining notes are on the crystal's structure and ground state.", "The gap in r²SCAN is typically 20 to 30% too narrow, by our tests."], "values": {"conductivity_W_per_m_K": 21, "conductivity_by_axis_W_per_m_K": {"a": 21, "b": 21, "c": 21}, "isotopically_pure_conductivity_W_per_m_K": 21, "conductivity_in_100_nm_grains_W_per_m_K": 7.9, "conductivity_by_axis_within_one_100_nm_grain_W_per_m_K": {"a": 8.3, "b": 8.3, "c": 7.2}, "frequency_below_which_heat_is_carried_in_100_nm_grains_cm-1": {"50%": 72, "90%": 160}, "percent_of_heat_by_the_lowest_three_branches_in_100_nm_grains": 55, "lattice_thermal_diffusivity_mm2_per_s": 13, "isochoric_heat_capacity_MJ_per_m3_K": 1.63, "heat_carriers": {"median_free_path_nm": 230, "median_speed_km_per_s": 2.6, "median_lifetime_ps": 86, "percent_of_heat_capacity_that_carries_half_the_heat": 0.98}, "frequency_below_which_heat_is_carried_cm-1": {"50%": 48, "90%": 108}, "percent_of_heat_by_frequency_cm-1": {"0 to 20": 10, "20 to 40": 29, "40 to 60": 26, "60 to 80": 14, "80 to 100": 7, "100 to 120": 5, "120 to 140": 2, "140 to 160": 2, "over 160": 4}, "percent_of_heat_by_branch": {"1": 31, "2": 26, "3": 22, "4": 2, "5": 3, "6": 3, "7 to 24": 13}, "modes_that_carry_the_most_heat": [{"branch": 3, "at": "q = (1/11, 0, 0)", "equivalent_wavevectors": 4, "frequency_cm-1": 26, "speed_km_per_s": 4.8, "lifetime_ps": 340, "percent_of_heat": 4.8}, {"branch": 3, "at": "q = (1/11, 0, 1/5)", "equivalent_wavevectors": 8, "frequency_cm-1": 42, "speed_km_per_s": 5.0, "lifetime_ps": 140, "percent_of_heat": 3.9}, {"branch": 1, "at": "q = (1/11, 0, 1/5)", "equivalent_wavevectors": 8, "frequency_cm-1": 19, "speed_km_per_s": 2.3, "lifetime_ps": 410, "percent_of_heat": 2.5}, {"branch": 2, "at": "q = (1/11, 0, 0)", "equivalent_wavevectors": 4, "frequency_cm-1": 18, "speed_km_per_s": 3.3, "lifetime_ps": 370, "percent_of_heat": 2.4}, {"branch": 3, "at": "q = (0, 0, 1/5)", "equivalent_wavevectors": 2, "frequency_cm-1": 28, "speed_km_per_s": 4.7, "lifetime_ps": 270, "percent_of_heat": 2.1}, {"branch": 3, "at": "q = (1/11, 1/11, 0)", "equivalent_wavevectors": 4, "frequency_cm-1": 39, "speed_km_per_s": 5.0, "lifetime_ps": 150, "percent_of_heat": 2.1}, {"branch": 2, "at": "q = (1/11, 0, 1/5)", "equivalent_wavevectors": 8, "frequency_cm-1": 27, "speed_km_per_s": 3.2, "lifetime_ps": 160, "percent_of_heat": 2.0}, {"branch": 1, "at": "q = (2/11, 1/11, 1/5)", "equivalent_wavevectors": 16, "frequency_cm-1": 35, "speed_km_per_s": 2.7, "lifetime_ps": 160, "percent_of_heat": 2.0}], "heat_capacity_weighted_anharmonic_linewidth_percent_of_frequency": 0.51, "cubic_forces_at_classical_thermal_displacements_percent_of_harmonic": 17, "four_phonon_percent_of_heat_carrying_phonons_scattering": 9, "tunnelling_percent_of_conductivity": 0}, "structure": {"cell": {"a": 5.769, "c": 11.111}, "sites": [["Mg", "2a", 0, 0, 0], ["Ga", "4d", 0, 0.5, 0.25], ["Si", "2b", 0, 0, 0.5], ["As", "8i", 0.2341, 0.2341, 0.3751]], "relaxed_in": "r²SCAN", "starting_structure": "a calculated one from the Alexandria database"}, "ground_state": {"method": "r²SCAN", "program": "dft", "energy_above_hull_meV_per_atom": 14, "magnetic_order": "none"}, "notes_on_the_results": {"notes": ["The conductivity would be 10% higher without four-phonon scattering, and 1% lower in the relaxation-time approximation.", "Our own correction for the longest sound waves, which phono3py's mesh samples poorly, gives 12% of the conductivity.", "By the fitted force constants, the lowest optical mode at Γ is 83 cm⁻¹, moving the atoms mostly perpendicular to c, with 62% of its kinetic energy on As, 23% on Ga and 13% on Mg; and the lowest mode of the waves that double the cell, at q = (1/2, 1/2, 0), is 60 cm⁻¹, moving the atoms mostly perpendicular to c, with 51% of its kinetic energy on Ga and 49% on As.", "A separate calculation of its harmonic spectrum, by frozen waves, found no imaginary mode at its own wavevectors."]}, "run_times": {"this_property": ["Drawing of randomly displaced supercells: 1 s on 4 vCPUs (AMD EPYC).", "r²SCAN single point, 80 runs: from 10 s (40 atoms, 2×2×2 k-mesh) to 21 s (40 atoms, 12 k-points) on 16 vCPUs (AMD EPYC), summing to 18 min.", "r²SCAN single point, 64 runs: from 16 s (24 atoms, 12 k-points) to 73 s (32 atoms, 9 k-points) on 4 vCPUs, summing to 30 min.", "r²SCAN DFPT permittivity and Born charges with their ground state (8 atoms, 147 k-points, 8×8×8 k-mesh for the density and further k-points of its own for the field's response): 35 s on 16 vCPUs (AMD EPYC).", "phono3py and FourPhonon, phonon Boltzmann transport with three-phonon scattering and randomly sampled four-phonon processes, after a fit of force constants to given forces (8 atoms, 1,210 three-phonon q-points): 2.5 min on 16 vCPUs (Intel Xeon).", "Together these used 7.7 vCPU-hours."]}}